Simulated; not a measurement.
{"series": "Ta(CH3C(CH2)(CH3)N)(N(CH3)2)3*, on the clean faces of conductors", "what_changes": "the face", "about": "These values are gathered from the members' own records, and the series may have further members that aren't given here. A pair of members is compared in the methods that have both. The methods disagree on it if two put it in opposite orders, each by more than any stated margin, and it's otherwise too close to tell if one is within that margin. Signs are counted likewise. A percentage is null where the mean size is within the margin. Agreement between methods doesn't show that they're right.", "quantities": [{"quantity": "the energy of Ta(solid) + 10 CH4(g) + 4 NH3(g) → Ta(CH3C(CH2)(CH3)N)(N(CH3)2)3* + 13 H2(g), in eV", "methods_and_checks": ["Plane-wave PAW DFT. rev-vdW-DF2 made the structures and vibrations, from starts that learned potentials proposed, and r²SCAN+rVV10, optB88-vdW and RPBE are single points on those structures. optB88-vdW is close kin to rev-vdW-DF2, so their agreement shows little, and RPBE has no dispersion, so it binds large fragments too weakly. A star marks what is adsorbed. Each fragment is alone in its cell on a clean face, where a film that grows is crowded and rough. Energies are electronic, with no zero-point energy unless they say so. Against 9 binding energies of H, O and small molecules on Ru, Rh and Ir, derived from measurements, the mean absolute error was 0.33 eV (29% of the mean size) in rev-vdW-DF2, 0.49 (43%) in r²SCAN+rVV10, 0.33 (29%) in optB88-vdW and 0.29 (25%) in RPBE. In rev-vdW-DF2, all of them were too strong. RPBE's error is mostly that of NH₃ and two alkanes, which it binds too weakly or not at all. In rev-vdW-DF2, 7 differences between them of over 0.2 eV (0.61 on average) were 25% off, and 100% had the right sign. So rev-vdW-DF2 missed our pass mark (0.2 eV and 25%, with differences under 50% off and 85% right in sign). Trends between faces are barely tested. No measured case had a halogen, a precursor or a large ligand, or was on Mo or a compound. In all 26 whole reactions that were checked against tabulated enthalpies (of metal halides, carbonyls and RuO₄), all four methods put the way from the gaseous precursor to the film too far uphill, by a mean 1.6 to 1.9 eV a molecule (47% to 57% of the mean size). Their spread doesn't show this error, and how it's shared among the steps is unknown."], "members": [{"member": "Al₃Ta(110)", "note": "In DFT 1 of its 2 starts didn't stay whole, and the lowest of those became Ta(CH3C(CH2)(CH3)N)(N(CH3)2)2* + N(CH3)2*, so this minimum may be a high and short-lived one, whose energy is no guide to how strongly the face binds it.", "rev-vdW-DF2": 5.29, "r²SCAN+rVV10": 6.23, "optB88-vdW": 4.76, "RPBE": 10.33}, {"member": "TaSi₂(10-12)", "rev-vdW-DF2": 5.51, "r²SCAN+rVV10": 6.29, "optB88-vdW": 5.07, "RPBE": 10.47}, {"member": "ε-TaN(10-11)", "rev-vdW-DF2": 3.96, "r²SCAN+rVV10": 4.51, "optB88-vdW": 3.26, "RPBE": 9.15}], "agreement": {"margin": 0.05, "all methods but RPBE": {"on_each_member's_sign": {"agree": 3, "disagree": 0}, "on_each_pair's_order": {"agree": 3, "disagree": 0}}, "all methods": {"on_each_member's_sign": {"agree": 3, "disagree": 0}, "on_each_pair's_order": {"agree": 3, "disagree": 0}}, "r²SCAN+rVV10 against rev-vdW-DF2": {"on_each_member's_sign": {"agree": 3, "disagree": 0}, "on_each_pair's_order": {"agree": 3, "disagree": 0}, "mean_difference": 0.757, "mean_absolute_difference_as_percent_of_the_mean_size": 15.4, "mean_absolute_difference_in_changes_between_members_as_percent_of_their_mean_size": 25.2}, "optB88-vdW against rev-vdW-DF2": {"on_each_member's_sign": {"agree": 3, "disagree": 0}, "on_each_pair's_order": {"agree": 3, "disagree": 0}, "mean_difference": -0.557, "mean_absolute_difference_as_percent_of_the_mean_size": 11.3, "mean_absolute_difference_in_changes_between_members_as_percent_of_their_mean_size": 16.8}, "RPBE against rev-vdW-DF2": {"on_each_member's_sign": {"agree": 3, "disagree": 0}, "on_each_pair's_order": {"agree": 3, "disagree": 0}, "mean_difference": 5.06, "mean_absolute_difference_as_percent_of_the_mean_size": 102.9, "mean_absolute_difference_in_changes_between_members_as_percent_of_their_mean_size": 14.8}}}]}